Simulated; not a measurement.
{"formula": "Li2CaNpS4", "space_group": "I-4m2", "property": "magnetic ground state among collinear orders", "method": {"name": "r²SCAN", "program": "dft", "known_error": "On compounds of Ce, Yb and the actinides in our tests, it told rightly whether a magnet has a net moment or is an antiferromagnet in 29 of 41, and gave moments to 30 of 43 that have no magnetic order."}, "notes": ["The moments are spins alone, and a site's is that within a sphere whose radius is about 0.4 of its atom's shortest bond.", "A label such as S1 counts that element's sites, in the structure's order.", "A partly filled 5f shell has several states in r²SCAN, and a calculation can end in one that is up to 0.1 eV per atom above the lowest, with another gap and another ranking of the magnetic orders.", "The moments on neptunium are the spins alone, without the orbital moment, which opposes the spin and is usually as large or larger. The real moments on neptunium, and their order, may be quite different, or they may vanish.", "The fillings of the 5f orbitals in these states weren't compared, so some of the difference between them may not be a coupling of the spins.", "r²SCAN puts the filled 5f levels of neptunium too high and the empty ones too low, so the real gap may be much wider than r²SCAN's."], "caution": "Some of these results are doubtful; see the notes after them.", "values": {"magnetic_order": "antiferromagnetic", "kind_of_order_is_decided_in_this_method": true, "net_moment_μB_per_formula_unit": 0.0, "site_moments_μB": {"Np": [2.91, -2.91], "S1": [0.04, -0.04, 0.0], "S2": [0.04, -0.04]}, "list_of_orders_from_another_structure_or_filling": [{"order": "the ground state's order (spins opposed in half of the Np–Np pairs at 5.46 Å and half at 6.80 Å)", "energy_meV_per_magnetic_atom": -443}, {"order": "spins opposed in all of the Np–Np pairs at 5.46 Å and half at 6.80 Å", "energy_meV_per_magnetic_atom": -353}, {"order": "parallel spins", "energy_meV_per_magnetic_atom": 0}, {"order": "spins opposed in none of the Np–Np pairs at 5.46 Å and all at 6.80 Å", "energy_meV_per_magnetic_atom": 7.5}]}, "structure": {"cell": {"a": 5.477, "c": 11.217}, "sites": [["Li", "2a", 0, 0, 0], ["Li", "2c", 0, 0.5, 0.25], ["Ca", "2b", 0, 0, 0.5], ["Np", "2d", 0, 0.5, 0.75], ["S", "4e", 0, 0, 0.2484], ["S", "4f", 0, 0.5, 0.5151]], "relaxed_in": "r²SCAN", "starting_structure": "a calculated one from the Alexandria database"}, "ground_state": {"method": "r²SCAN", "program": "dft", "energy_above_hull_meV_per_atom": 16}, "notes_on_the_results": {"notes": ["By their coarse meshes of k-points, the list's energies can be several meV off.", "Spins are opposed in half of the Np–Np pairs at 5.48 Å and in half at 6.82 Å. The spins form alternating (101) layers, 4.9 Å apart. The pairs that S bridges at over 140° are Np–S–Np at 5.48 Å (179°), half opposed.", "This is the lowest state found from six collinear starts. The list's distances and energies, per Np, are from rougher runs with fewer k-points, on the structure to which parallel spins first relaxed. With the two compared states relaxed and with the full k-points, this state lies 97 meV per Np below parallel spins. In the list, the states at 0 and +7.5 are metals.", "Parallel spins gain 550 meV per Np on leaving the crystal's symmetry, under which the electrons share a degenerate level's orbitals equally. That comes from filling some of those orbitals rather than others, together with the distortion, and mostly from the filling if the atoms hardly move. The comparison of the orders allows for it.", "Spin–orbit coupling, which the search of orders leaves out, splits an f shell's levels by itself, so the real crystal may gain nothing by distorting.", "In its magnetic order, a distortion shifts atoms by up to 0.07 Å, which is averaged out in the structure that is given.", "The list is from before parallel spins gained 550 meV per Np, so its differences hold much of that gain, and aren't couplings of the spins.", "Its bands and formation energy have no values with spin–orbit coupling, since the further runs for that didn't find the crystal's gap again, even without the coupling.", "The sizes of their spin moments in μB with the coupling, and in brackets without it, are: Np 2.76 (2.93)."]}}